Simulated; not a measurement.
{"film": "Ru", "face": "Ru(10-15)", "precursor": "RuO4", "co_reactants": ["HCOOH"], "about": "A calculated cycle of thermal atomic layer deposition (ALD), in growth on one face of the film itself, so it says nothing of nucleation on another material. Its values are calculated, and use a measurement only where they say so. The precursor and the process may never have been tried, and volatility wasn't calculated. * marks an adsorbed species, (g) a gas and (s) a solid. Formulas show which atoms are joined, and no multiple bonds.", "caveat": "In rev-vdW-DF2's tests of this slab with Cl, CO and an adatom, a finer k-mesh than the energies' moved an energy of adsorption by up to 0.01 eV (0.6%), a wider cell (where the site was the same) by 0.01 eV (0.6%), and more held layers by 0.13 eV (7.0%), where the percentages are of those energies' mean size.", "series": ["Thermal ALD on Ru(10-15) with HCOOH, in which the metal's precursor changes", "Thermal ALD on Ru(10-15) from RuO4, in which the co-reactant changes", "Thermal ALD from RuO4 and HCOOH, in which the film or its face changes"], "conditions": "RuO4 at 10 Pa for 2 s, then HCOOH at 100 Pa for 10 s, each followed by 5 s in vacuum.", "method": {"slab": "The slab was cut from the crystal at rev-vdW-DF2's lattice (a = 2.711, c = 4.276 Å), and is 7.2 Å thick, with its lowest 50% of atoms held. It has narrow (0001) terraces, between steps of both close-packed sorts.", "dft": "Plane-wave PAW DFT in our DFT code. Each adsorbed fragment and each step was calculated alone on a slab about 11 to 14 Å wide. Learned potentials proposed poses and paths, and rev-vdW-DF2 gave the structures and the adsorbates' harmonic vibrations. r²SCAN+rVV10, optB88-vdW and RPBE are single points on those. optB88-vdW is close kin to rev-vdW-DF2, so their agreement shows little. RPBE has no dispersion, and can leave a molecule unbound on those structures, which acts as a false barrier to its landing, so its kinetics means little for bulky precursors.", "network": "The steps were listed by rule: the loss of each ligand, the scissions of small fragments, chosen transfers of H and of ligands, and the ways to volatile products. A step outside that list may be faster. A metal complex or silane that any of our cycles doses is taken only in the pose in which it lands, even where a step makes it on the face. Some have a form that is lower by 0.2 to about 2 eV, so such a step can be far too slow. No step here joins C* to C2*, which can matter. ", "rates": "Harmonic transition-state theory, on the adsorbates' own modes less a saddle's lowest, with those under 50 cm⁻¹ raised to that, and ideal gases with their full entropy. There's no tunnelling, and equivalent paths count once. Diffusion and a molecule's landing in its adsorbed state are assumed to have no barrier. An atom joins or leaves a solid, with no barrier, as a bare adatom. On a flat face a lone one usually lies well above the solid, so the last ligand may leave more easily at a real step or island. A metal atom can also do so with one of the face's O, as at a kink, and in a further run with one halogen. Either can give etching, which may or may not be real. Where DFT's layers of a compound film's own elements, or of Al or Zn, gather into islands, atoms also pass straight between those and the solids, which can speed etching as well as growth, though a step's values are a lone adatom's. Other atoms first have to leave theirs.", "simulation": "Our own mean-field rate equations, with 15 sites a nm² and nothing fitted to measurements, ran from the clean face for up to 100 cycles. Residues can go on building up for thousands, so even a growth that isn't marked as still changing may later fall, or stop. By-products never return, one with a metal, Si or B but no C or H leaves no faster than its vapour pressure in that functional allows (where it isn't also a reactant, and the calculated solids and 100 Pa of O2 can make it up; RPBE's is often many powers of ten above the others', and can give false etching), and the face keeps its structure. In a cycle, residues stay on top and block the face, and a solid that their chemical potentials favour is only noted. The precursor was also run by itself, on the steps that all its cycles on this face share, and once more with its metal's carbides, nitrides, oxides and phosphides free to grow and one atomic layer of the film within reach. Any carbon of its own can also become graphite, with no barrier, in a third such run, and in no other. In those three its own O, and its N except on a nitride, are crowded as its other fragments are. No other solid has a surface of its own, so the model can miss the growth of an oxide that ends a real window. The cycles ended sooner only where they repeated exactly, or were very slow to integrate. Any others are marked as still changing if their deposit varied by over 5% plus 0.005 atoms a nm² in the last 30, unless they swing. A swing's mean can depend on the time steps. Bare foreign adatoms that are under 1e-20 a site name no solid, unless the face also holds islands of them, or bare carbon chains.", "crowding": "A fragment's binding weakens as in DFT's layers of it, or of one with the same two or more atoms other than H, and steeply beyond the densest, which a small cell can make too sharp for a large ligand. Any other, and NH3, is raised by the layer's spreading pressure times its van der Waals footprint, and if it's volatile by at most its binding. Any attraction in DFT's layers is left out, unless single atoms gather into islands. A gas with a calculated vapour pressure counts as volatile above 1e-4 Pa, a sharp switch that can itself start or stop the growth. Only this cycle's own layers lend their curves, so another cycle on this face may crowd the same fragment differently. A molecule that may lie on top of the layer takes almost no room, so one that evaporates slowly can pile up past a layer. A metal complex's saddle is raised as its reactants are, and any other by the mean of its two sides. There are no hydrogen bonds between unlike species, so NH3 and H2O are hindered too much. In 5678 of our rev-vdW-DF2 calculations of a fragment or a saddle in a layer of another, made after this rule was chosen, the mean rise was 0.52 eV, and 0.80 eV by this rule, whose mean error was 0.50 eV (77% of the rises' mean size). 40% of those layers were of O, CO, Cl or F, and 75% on pure metals. A full layer can jam, since a step's products need their whole size in it, which can give a false lack of growth. Growth can be very sensitive to those sizes: making one residue 7% smaller cut one cycle's a hundredfold, and giving fragments that differ only in H their own sizes, in place of one, moved some onsets by over 200 K, in several functionals alike. The model also assumes that H crowds only H, that bare metal atoms crowd only each other, that a co-reactant's own O, N, halogen, Si, B, Al or Zn species crowd only each other (but for O beside a halide or oxide precursor), and that all the rest crowd each other. In DFT's layers those groups do crowd each other. The assumption stands in for a real layer's defects and for reactions on top of it, so the groups' amounts can add up to more than a real face holds. One further run has a single group."}, "checks_against_measurements": ["This model missed our pass mark against published processes (70% of each outcome right, and temperatures within 50 K, better than guessing their median and 75% in order). So did an earlier version, whose cases guided its changes. It ran at its own doses, on flat faces, and is fitted to no case, but wasn't built blind to any. Growth counted, self-limited or not, at any temperature that the paper tried, unless one foreign solid stayed favoured. The figures are rev-vdW-DF2's. Its new cases are too few for a pass. Of 6 processes that grew the metal, it grew it in 3, but all of those are just old cases with one more dose. In 6 that grew an oxide or a nitride, it grew no metal, but nothing else either. For 7 precursors, its temperatures of decomposition were a mean 219 K from the published ones (42% of the absolute temperature; +162 K with its sign), or 120 K (23%; +40 K) if their carbon can become graphite, against 85 K for guessing their median. Many of the published ones are only upper bounds, and one is disputed. On the old cases, which are no test of the changes, it grew the metal in 19 of the 24 that did (RPBE in 4, and rev-vdW-DF2 in 2 if every adsorbate crowds every other), and wrongly in 3 of the 11 that didn't. It was off by 78 K (16%; +58 K) in 18 lowest reported temperatures of growth, against 47 K for guessing, and by 267 K (50%; +255 K) in 8 of decomposition, or 126 K (24%; +37 K) with graphite, against 86 K. Temperatures outside 50 to 650 °C count as those ends, and without graphite 9 of the 15 precursors didn't decompose below 650 °C. Most of the processes that grew the metal burn the ligands of Ru, Rh or Ir, and none confirms the model's growth from a chloride, or of a silicide or an aluminide.", "Against the tabulated enthalpies of 26 whole reactions of 12 precursors (halides, carbonyls and RuO₄), for each molecule of precursor, the mean absolute error was 1.57 eV (47% of the mean size) in rev-vdW-DF2, 1.59 (47%) in r²SCAN+rVV10, 1.94 (57%) in optB88-vdW and 1.76 (52%) in RPBE. Every one was too far uphill in every method, so the methods' spread doesn't show this error. VASP repeated three of them in all but RPBE, and was a further 0.05 to 0.36 eV uphill (2% to 13% of the error). In rev-vdW-DF2, 93 differences between them of over 0.3 eV (5.1 on average) were 15% off, and 95% had the right sign. So rev-vdW-DF2 missed our pass mark (0.5 eV and 15%). For 3 that burn two precursors' ligands, the mean absolute error was 5.53 eV (8.9% of the mean size) in rev-vdW-DF2, 4.46 (7.1%) in r²SCAN+rVV10, 5.67 (9.1%) in optB88-vdW and 4.88 (7.8%) in RPBE. So rev-vdW-DF2 missed our pass mark (the same).", "Against 15 barriers of small molecules on Ru, Rh, Ir and NiAl, derived from measurements (three are those of functionals that match molecular beams, one of them RPBE), the mean absolute error was 0.41 eV (46% of the mean size) in rev-vdW-DF2, 0.50 (55%) in r²SCAN+rVV10, 0.35 (39%) in optB88-vdW and 0.16 (18%) in RPBE. On average rev-vdW-DF2 put the 7 from the gas 0.56 eV (77%) too low, the 5 splittings on the surface 0.29 eV (31%) too low and the 3 recombinations 0.28 eV (22%) too high. In rev-vdW-DF2, 29 differences between them of over 0.2 eV (0.87 on average) were 58% off, and 86% had the right sign. So rev-vdW-DF2 missed our pass mark (0.2 eV and 25%, with differences under 50% off and 85% right in sign). RPBE met it. Trends between faces are barely tested. No measured case had a halogen, a precursor or a large ligand, or was on Mo or a silicide.", "Against 9 binding energies of H, O and small molecules on Ru, Rh and Ir, derived from measurements, the mean absolute error was 0.33 eV (29% of the mean size) in rev-vdW-DF2, 0.49 (43%) in r²SCAN+rVV10, 0.33 (29%) in optB88-vdW and 0.29 (25%) in RPBE. In rev-vdW-DF2, all of them were too strong. RPBE's error is mostly that of NH₃ and two alkanes, which it binds too weakly or not at all. In rev-vdW-DF2, 7 differences between them of over 0.2 eV (0.61 on average) were 25% off, and 100% had the right sign. So rev-vdW-DF2 missed our pass mark (0.2 eV and 25%, with differences under 50% off and 85% right in sign). Trends between faces are barely tested. No measured case had a halogen, a precursor or a large ligand, or was on Mo or a compound."], "this_network": {"fragments": 46, "steps": {"with a saddle": 97}, "layers": 11}, "how_steps_are_given": "Each functional's list is the reaction energy and the barrier (electronic, in eV), and log10 of the rate constant per second at 200, 300 and 400 °C. All are for the bare face, and count from reactants that lie apart, so crowding changes them. A rate is the constant times each reactant's coverage, and a landing's is for one site at its dose's pressure. The bonds and the prefactor are rev-vdW-DF2's, and the prefactor goes with the electronic barrier at 300 °C. The lists of fastest steps rank only scissions, chosen transfers and desorption, and not additions or most other reverse steps, which may be faster.", "cycle": {"simulation": "rev-vdW-DF2's at 400 °C", "outcome": "no growth of Ru, with solid RuO2 favoured; the precursor by itself deposits more if its residues can form RuO2", "route": "A closed route for one unit of film, which doesn't run at any useful rate. It's pieced together from the commonest steps in any of that simulation's cycles, with a preference for taking up a co-reactant and for ordinary by-products.", "net": {"reaction": "RuO4(g) + 4 HCOOH(g) → Ru(s) + 4 CO2(g) + 4 H2O(g)", "electronic energy, and free energy at 200, 300 and 400 °C with each gas at 1 bar, in eV": {"rev-vdW-DF2": [-6.34, -8.24, -8.62, -9.01], "r²SCAN+rVV10": [-6.9, -8.79, -9.18, -9.57], "optB88-vdW": [-6.23, -8.12, -8.5, -8.89], "RPBE": [-6.45, -8.34, -8.73, -9.12]}, "agreement": "The functionals agree on the sign at 300 °C, where they differ by up to 0.68 eV, or 8% of its mean size.", "by_other_methods": {"about": "Enthalpy at 298 K, partly from measurement. The gases and the solid's free atoms are in each method, in Gaussians, with rev-vdW-DF2's vibrations. The atoms condense by their elements' measured enthalpies of sublimation (CRC Handbook, 2000), and a compound forms from its elements in rev-vdW-DF2. It has no spin–orbit coupling, whose lowering of a heavy atom would put deposition further downhill. No rate or simulation uses it. Against the tabulated enthalpies of 12 reductions of gaseous halides and oxides by H₂, the mean absolute error was 0.46 eV (20% of the mean size) in ωB97M-V, 0.55 (23%) in ωB97M(2) and 0.35 (15%) in CCSD(T). So ωB97M-V missed our pass mark (0.5 eV and 15%). On the 26 reactions by which the slabs' methods were checked, the mean absolute error was 0.72 eV (21% of the mean size) in ωB97M-V, 0.85 (25%) in ωB97M(2) and 0.32 (9.4%) in CCSD(T). On the 3 that burn ligands, the mean absolute error was 1.68 eV (2.7% of the mean size) in ωB97M-V, 1.68 (2.7%) in ωB97M(2) and 0.32 (2.1%) in CCSD(T) (on the 1 that gave a value). No scored case had Rh or Ir.", "enthalpy_at_25_°C_eV": {"CCSD(T)": -8.52, "ωB97M-V": -10.05, "ωB97M(2)": -7.9}}}, "doses": [{"dose": "RuO4", "sum": "RuO4(g) → RuO4*", "steps": [{"step": "RuO4(g) → RuO4*", "rev-vdW-DF2": [-6.56, 0.0, 3.8, 3.8, 3.7], "r²SCAN+rVV10": [-7.36, 0.0, 3.8, 3.8, 3.7], "optB88-vdW": [-6.55, 0.0, 3.8, 3.8, 3.7], "RPBE": [-4.66, 0.0, 3.8, 3.8, 3.7]}]}, {"dose": "HCOOH", "sum": "RuO4* + 4 HCOOH(g) → Ru(s) + 4 CO2(g) + 4 H2O(g)", "steps": [{"step": "RuO4* → RuO3* + O*, with no saddle by assumption", "note": "Many starts of RuO4* fell apart as they relaxed on the learned potential PET-MAD, so the simulation lets it split and rejoin with no saddle, beside any path that has one. DFT didn't test that.", "reaction_energy_eV": {"rev-vdW-DF2": -0.93, "r²SCAN+rVV10": -0.97, "optB88-vdW": -0.92, "RPBE": -1.08}}, {"step": "RuO3* → RuO2* + O*", "rev-vdW-DF2": [-1.0, 0.16, 11.2, 11.5, 11.8], "r²SCAN+rVV10": [-1.1, 0.15, 11.4, 11.7, 11.9], "optB88-vdW": [-0.95, 0.16, 11.3, 11.6, 11.8], "RPBE": [-1.06, 0.15, 11.4, 11.6, 11.8], "bonds_at_the_saddle": "Ru–O 2.48 Å", "log10_prefactor": 13.0}, {"step": "HCOOH(g) → HCOOH*", "times": "4", "rev-vdW-DF2": [-1.31, 0.0, 5.1, 5.0, 5.0], "r²SCAN+rVV10": [-1.6, 0.0, 5.1, 5.0, 5.0], "optB88-vdW": [-1.29, 0.0, 5.1, 5.0, 5.0], "RPBE": [-0.52, 0.0, 5.1, 5.0, 4.7]}, {"step": "HCOOH* → COOH* + H*", "times": "4", "rev-vdW-DF2": [-0.53, 0.19, 11.6, 11.9, 12.1], "r²SCAN+rVV10": [-0.54, 0.24, 11.1, 11.5, 11.7], "optB88-vdW": [-0.53, 0.19, 11.6, 11.9, 12.1], "RPBE": [-0.65, 0.16, 12.0, 12.2, 12.4], "bonds_at_the_saddle": "C–H 1.14 Å", "log10_prefactor": 13.6}, {"step": "RuO2* → RuO* + O*", "rev-vdW-DF2": [-0.58, 0.34, 9.1, 9.7, 10.2], "r²SCAN+rVV10": [-0.63, 0.37, 8.8, 9.5, 9.9], "optB88-vdW": [-0.56, 0.34, 9.1, 9.8, 10.2], "RPBE": [-0.62, 0.41, 8.4, 9.2, 9.7], "bonds_at_the_saddle": "Ru–O 2.39 Å", "log10_prefactor": 12.7}, {"step": "COOH* → CO2* + H*", "times": "4", "rev-vdW-DF2": [-0.62, 0.75, 7.2, 8.3, 9.0], "r²SCAN+rVV10": [-0.78, 0.75, 7.1, 8.2, 8.9], "optB88-vdW": [-0.56, 0.8, 6.6, 7.7, 8.6], "RPBE": [-0.18, 1.05, 4.0, 5.6, 6.7], "bonds_at_the_saddle": "O–H 1.41 Å", "log10_prefactor": 14.8}, {"step": "CO2* → CO2(g)", "times": "4", "rev-vdW-DF2": [1.19, 1.19, 3.8, 6.0, 7.5], "r²SCAN+rVV10": [1.48, 1.48, 0.7, 3.4, 5.3], "optB88-vdW": [1.13, 1.13, 4.4, 6.5, 7.9], "RPBE": [0.19, 0.19, 13.0, 13.1, 13.1], "log10_prefactor": 16.4}, {"step": "RuO* → Ru(s) + O*, as at a kink, with no saddle by assumption", "reaction_energy_eV": {"rev-vdW-DF2": -0.44, "r²SCAN+rVV10": -0.44, "optB88-vdW": -0.43, "RPBE": -0.41}}, {"step": "H* + O* → OH*", "times": "4", "rev-vdW-DF2": [0.39, 1.27, 0.4, 2.7, 4.3], "r²SCAN+rVV10": [0.43, 1.38, -0.8, 1.6, 3.4], "optB88-vdW": [0.38, 1.32, -0.2, 2.2, 3.9], "RPBE": [0.34, 1.34, -0.4, 2.0, 3.7], "bonds_at_the_saddle": "O–H 1.42 Å", "log10_prefactor": 13.8}, {"step": "OH* + H* → H2O*", "times": "4", "rev-vdW-DF2": [0.83, 1.33, -0.3, 2.0, 3.7], "r²SCAN+rVV10": [0.91, 1.45, -1.6, 1.0, 2.8], "optB88-vdW": [0.84, 1.39, -0.9, 1.5, 3.3], "RPBE": [0.77, 1.46, -1.8, 0.8, 2.7], "bonds_at_the_saddle": "O–H 1.33 Å", "log10_prefactor": 13.7}, {"step": "H2O* → H2O(g)", "times": "4", "rev-vdW-DF2": [0.84, 0.84, 6.6, 8.0, 9.0], "r²SCAN+rVV10": [1.0, 1.0, 4.9, 6.6, 7.8], "optB88-vdW": [0.83, 0.83, 6.7, 8.1, 9.0], "RPBE": [0.41, 0.41, 11.2, 11.8, 12.2], "log10_prefactor": 15.4}]}]}, "competing_reactions": {"fastest_steps_of_each_reactant_and_ligand": {"RuO4*": [{"step": "RuO4* → RuO3* + O*, with no saddle by assumption", "values": "as above"}, {"step": "RuO4* → RuO3* + O*", "rev-vdW-DF2": [-0.93, 0.1, 11.9, 12.1, 12.2], "r²SCAN+rVV10": [-0.97, 0.1, 11.9, 12.0, 12.2], "optB88-vdW": [-0.92, 0.1, 11.9, 12.1, 12.2], "RPBE": [-1.08, 0.09, 12.0, 12.2, 12.3], "bonds_at_the_saddle": "Ru–O 2.46 Å", "log10_prefactor": 12.9}, {"step": "RuO4* → RuO4(g)", "rev-vdW-DF2": [6.56, 6.56, -52.1, -40.0, -31.6], "r²SCAN+rVV10": [7.36, 7.36, -60.6, -47.0, -37.5], "optB88-vdW": [6.55, 6.55, -52.0, -39.9, -31.5], "RPBE": [4.66, 4.66, -31.9, -23.3, -17.4], "log10_prefactor": 17.7}], "HCOOH*": [{"step": "HCOOH* → COOH* + H*", "values": "as above"}, {"step": "HCOOH* → HCOO* + H*", "rev-vdW-DF2": [-1.26, 0.47, 10.9, 11.5, 11.9], "r²SCAN+rVV10": [-1.32, 0.6, 9.5, 10.3, 10.9], "optB88-vdW": [-1.31, 0.44, 11.3, 11.8, 12.2], "RPBE": [-1.34, 0.38, 11.8, 12.3, 12.6], "bonds_at_the_saddle": "O–H 1.39 Å", "log10_prefactor": 15.6}, {"step": "HCOOH* + O* → HCOO* + OH*", "rev-vdW-DF2": [-0.86, 0.4, 9.6, 10.2, 10.6], "r²SCAN+rVV10": [-0.88, 0.47, 8.9, 9.6, 10.1], "optB88-vdW": [-0.93, 0.36, 10.0, 10.5, 10.9], "RPBE": [-1.0, 0.4, 9.6, 10.2, 10.6], "bonds_at_the_saddle": "O–H 1.15 Å, H–O 1.28 Å", "log10_prefactor": 13.8}, {"step": "HCOOH* → HCOOH(g)", "rev-vdW-DF2": [1.31, 1.31, 3.7, 6.0, 7.6], "r²SCAN+rVV10": [1.6, 1.6, 0.6, 3.4, 5.4], "optB88-vdW": [1.29, 1.29, 3.9, 6.2, 7.7], "RPBE": [0.52, 0.52, 12.0, 12.9, 13.1], "log10_prefactor": 17.5}]}, "the_precursor_alone": {"about": "One dose and purge of the precursor on the clean face at 400 °C, in rev-vdW-DF2's simulation.", "gases_given_off_less_taken_up_per_nm2": {"RuO4(g)": -4.2, "O2(g)": 0.28, "RuO3(g)": 0.018}, "left_on_each_nm2": {"RuO4*": 4.0, "O*": 0.36}, "one_of_its_routes": "RuO4(g) → RuO4*", "steps": [{"step": "RuO4(g) → RuO4*", "values": "as above"}]}, "by_thermodynamics": {"about": "Each reactant's most favourable overall reaction by itself or with the film, whatever its rate, among the calculated solids and this network's gases, by rev-vdW-DF2's free energy at 300 °C.", "RuO4": {"reaction": "Ru(s) + RuO4(g) → 2 RuO2(s)", "electronic energy, and free energy at 200, 300 and 400 °C with each gas at 1 bar, in eV": {"rev-vdW-DF2": [-3.74, -2.61, -2.39, -2.17], "r²SCAN+rVV10": [-4.71, -3.58, -3.36, -3.14], "optB88-vdW": [-4.13, -3.0, -2.77, -2.55], "RPBE": [-1.54, -0.41, -0.18, 0.04]}, "agreement": "The functionals agree on the sign at 300 °C, where they differ by up to 3.18 eV, or 146% of its mean size."}, "HCOOH": {"reaction": "HCOOH(g) → 3/4 CO2(g) + 1/4 CH4(g) + 1/2 H2O(g)", "electronic energy, and free energy at 200, 300 and 400 °C with each gas at 1 bar, in eV": {"rev-vdW-DF2": [-0.48, -0.78, -0.84, -0.9], "r²SCAN+rVV10": [-0.51, -0.81, -0.87, -0.93], "optB88-vdW": [-0.5, -0.8, -0.86, -0.92], "RPBE": [-0.62, -0.92, -0.98, -1.04]}, "agreement": "The functionals agree on the sign at 300 °C, where they differ by up to 0.14 eV, or 16% of its mean size."}}, "decomposition_in_the_gas": {"method": "Single points in Gaussian bases in our DFT code, on PBE0-D3(BJ) structures, for the single steps that a search with the learned potential OrbMol-v2 found likeliest. Saddles have transition-state theory's rates, and bonds that break without one a ceiling, from rejoining at every collision. The rates are for 10 Pa of the vapour in 100 Pa of N2, and are forward ones alone, so less is lost where the products rejoin. Surfaces, chains and routes of several steps aren't counted, and can be far faster. Against 5 measured rates of silanes' and aluminium alkyls' eliminations at high pressure, the rates were off by a mean factor of 18.1 in ωB97M-V, 19.8 in PBE0-D3(BJ) and 86.0 in r²SCAN-D4. As free-energy barriers, in ωB97M-V, 8 differences between them of over 0.2 eV (0.68 on average) were 29% off, and 100% had the right sign. So ωB97M-V missed our pass mark (tenfold, with differences under 50% off and 85% right in sign). No transition metal's rate was checked, nor the slowing at low pressure. These rates aren't in the simulation.", "RuO4": {"fastest_at_400_°C": "RuO4 → RuO3 + O", "doubts": ["Some of these results are doubtful; see the notes after them."], "log10 of a ceiling on the calculated channels' forward rate per second at 200, 300 and 400 °C": {"ωB97M-V": [-20.2, -14.3, -10.3], "PBE0-D3(BJ)": [-25.2, -18.4, -13.7], "r²SCAN-D4": [-33.4, -25.1, -19.3], "ωB97M(2)": [-27.5, -20.3, -15.3], "CCSD(T)": [-25.0, -18.2, -13.6]}, "notes_on_the_results": {"doubts": ["The total lacks RuO4 → RuO2 + O2, which has no rate but may be faster."]}}, "HCOOH": {"fastest_at_400_°C": "HCOOH → H2O + CO", "log10 of the calculated channels' forward rate per second at 200, 300 and 400 °C": {"ωB97M-V": [-18.4, -13.1, -9.4], "PBE0-D3(BJ)": [-18.0, -12.8, -9.1], "r²SCAN-D4": [-16.7, -11.7, -8.2], "ωB97M(2)": [-18.3, -13.0, -9.3], "CCSD(T)": [-18.4, -13.1, -9.3]}}}}, "simulated_growth": {"about": "Simulated every 25 °C. Growth is the metal's atoms a nm² in the last cycle, and counts from 0.15. It's unlimited, as in chemical vapour deposition, if it's over 30 or if a dose of the precursor by itself still deposits over a quarter as much after 200 to 1,900 s of it, on the shared steps, which lack any traps or routes that this cycle's add. That deposit may then still be changing, by tenfold or more. What one reactant deposits otherwise is named at about that share, and etching is a net loss of the metal. Such rates assume an endless supply of gas. Self-limited growth needn't be saturated, since the cycle may clear the residues that stop a reactant by itself. A window is where growth is self-limited, the metal's share of the deposit is within 9 at.% of the film's, the precursor doesn't go on depositing with its residues, and no foreign solid is named. One is named only if it's favoured at the end of every dose (in unlimited growth, of the precursor's), among the elements and the incomplete set of compounds, nearly all binary, that were calculated. The face also has to hold over one atom a nm² of each of its foreign elements, even if only in whole ligands, so a solid may be favoured within a window too. Of several, the one that gains most for each of its atoms is named, though another may be more stable. All four functionals put every checked deposition from a halide, a carbonyl or RuO4 too far uphill, by about half of its enthalpy's mean size, so a lack of growth, or etching, may be false even where they agree.", "doubt": "In the model all sites are alike, and each fragment and top has the best place that was found, so on this face every site can act as the step's edge, and the terraces have no paths of their own. RuO3 leaves as fast as its vapour pressure in the model allows at 425 to 650 °C in rev-vdW-DF2; 625 to 650 °C in r²SCAN+rVV10; 450 to 650 °C in optB88-vdW. That rate is an upper bound, and the pressure can be several powers of ten off, so any etching, onset or end of growth there is unsure. Up to 400 °C the film is etched as RuO3 in only some functionals (225 to 400 °C in RPBE), so that may be their error. At 225 °C that gas's vapour pressure is about 1e-12 Pa in rev-vdW-DF2, 1e-19 Pa in r²SCAN+rVV10, 1e-13 Pa in optB88-vdW and 1e2 Pa in RPBE. In rev-vdW-DF2 at 50 to 650 °C the cycles leave over 1.5 units of adsorbed oxide on each nm². It's crowded by its footprint, a rough rule on which the growth can depend strongly.", "rev-vdW-DF2": {"outcomes": {"50 to 125 °C": "no growth of Ru", "150 to 350 °C": "no growth of Ru, with solid RuO2 favoured", "375 to 425 °C": "no growth of Ru, with solid RuO2 favoured; the precursor by itself deposits more if its residues can form RuO2", "450 to 650 °C": "unlimited growth, with solid RuO2 favoured; the precursor by itself deposits more if its residues can form RuO2"}, "°C": [100, 150, 200, 250, 300, 350, 400], "Ru from the precursor alone": [0, 0.011, 0, 0, 0, 0.029, 0.073], "the same if its residues can form solids": [0, 0.011, 0.019, 0, 0, 0.1, 0.98], "at_400_°C_where_the_cycles_give_no_growth": {"left_on_each_nm2": {"RuO4*": 3.9, "O*": 0.39}}}, "r²SCAN+rVV10": {"outcomes": {"50 °C": "no growth of Ru, with solid RuO2 favoured", "75 to 150 °C": "no growth of Ru", "175 to 400 °C": "no growth of Ru, with solid RuO2 favoured", "425 to 650 °C": "unlimited growth, with solid RuO2 favoured; the precursor by itself deposits more if its residues can form RuO2"}, "°C": [100, 150, 200, 250, 300, 350, 400], "Ru from the precursor alone": [0, 0, 0, 0, 0, 0.0083, 0.073], "the same if its residues can form solids": [0, 0, 0.029, 0, 0, 0.013, 0.13], "at_400_°C_where_the_cycles_give_no_growth": {"left_on_each_nm2": {"RuO4*": 4.2, "O*": 0.39}, "most_limiting_step": "O2* → O2(g), in the dose and purge of RuO4. Its barrier on the bare face is 2.80 eV. Made ten times faster both ways, it raises the growth a few cycles later from 0.12 to 0.23, the most of 4 tried that pile up no residue. Over the last 20 of 200 more cycles the mean growth is 0.23 with that haste, and 0.12 without."}}, "optB88-vdW": {"outcomes": {"50 to 125 °C": "no growth of Ru", "150 to 350 °C": "no growth of Ru, with solid RuO2 favoured", "375 to 450 °C": "no growth of Ru, with solid RuO2 favoured; the precursor by itself deposits more if its residues can form RuO2", "475 to 650 °C": "unlimited growth, with solid RuO2 favoured; the precursor by itself deposits more if its residues can form RuO2"}, "°C": [100, 150, 200, 250, 300, 350, 400], "Ru from the precursor alone": [0, 0.018, 0, 0, 0, 0.0058, 0.029], "the same if its residues can form solids": [0, 0.019, 0, 0, 0, 0.026, 1.2], "at_400_°C_where_the_cycles_give_no_growth": {"left_on_each_nm2": {"RuO4*": 4.0, "O*": 0.23}, "most_limiting_step": "O2* → O2(g), in the dose and purge of RuO4. Its barrier on the bare face is 2.86 eV. Made ten times faster both ways, it raises the growth a few cycles later from 0.032 to 0.053, the most of 9 tried that pile up no residue. Over the last 20 of 200 more cycles the mean growth is 0.053 with that haste, and 0.032 without."}}, "RPBE": {"outcomes": {"50 to 200 °C": "no growth of Ru", "225 to 650 °C": "etching"}, "°C": [100, 150, 200, 250, 300, 350, 400], "Ru from the precursor alone": [0, -0.023, -0.11, -0.36, -3.0, -15, -58], "at_200_°C_where_the_cycles_give_no_growth": {"left_on_each_nm2": {"RuO4*": 3.5, "RuO3*": 0.56}}}, "rev-vdW-DF2, if every adsorbate crowds every other": {"50 to 125 °C": "no growth of Ru", "150 to 350 °C": "no growth of Ru, with solid RuO2 favoured", "375 to 425 °C": "no growth of Ru, with solid RuO2 favoured; the precursor by itself deposits more if its residues can form RuO2", "450 to 650 °C": "unlimited growth, with solid RuO2 favoured; the precursor by itself deposits more if its residues can form RuO2"}}, "one_simulated_cycle": {"about": "Cycle 3 of rev-vdW-DF2's simulation at 400 °C, on each nm². Only the largest amounts are given.", "doses": [{"dose": "RuO4", "gases_given_off_less_taken_up": {"O2(g)": 0.17, "RuO4(g)": -0.16, "RuO3(g)": 0.018}, "left_after_its_purge": {"RuO4*": 4.0, "O*": 0.36}}, {"dose": "HCOOH", "gases_given_off_less_taken_up": {"RuO4(g)": 0.063, "HCOOH(g)": -0.015, "CO2(g)": 0.015, "H2(g)": 0.013}, "left_after_its_purge": {"RuO4*": 3.9, "O*": 0.39}}]}, "simulated_window_up_to_400_°C": {"rev-vdW-DF2": "none", "r²SCAN+rVV10": "none", "optB88-vdW": "none", "RPBE": "none", "agreement": "No functional has one.", "rev-vdW-DF2, if every adsorbate crowds every other": "none"}}